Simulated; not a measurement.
{"formula": "Co2Zn", "space_group": "C2/m", "property": "plasma frequency and Fermi velocity", "method": {"name": "r²SCAN", "program": "The DFT code and BoltzTraP2 26.3.1", "known_error": "In our tests on 28 metals, its plasma frequencies missed the measured ones by 13% in the median and were mostly too high, most of all in the magnets Fe and FeSn, at 1.7 and 2.6 times the measured."}, "notes": ["BoltzTraP2 interpolated the bands from 2143 irreducible k-points. The sums over the Fermi surface are at 300 K, without spin–orbit coupling. The plasma frequency is Drude's, unscreened. All electrons are taken to have one mean free path λ, which isn't calculated. Correlations that make electrons heavier are left out.", "These are the figures of the magnetic order that is given, and can change much with that order.", "The remaining notes are on the crystal's structure and ground state.", "r²SCAN puts the magnetic metals Cr, Fe and Co too low in energy beside many of their compounds, so one that has been made can seem unstable, most of all where that element is among its competing phases.", "r²SCAN can give a metal moments that are too large, or that the real one lacks, and can choose the wrong order."], "caution": "The crystal's structure or ground state is in some doubt; see the notes after the results.", "values": {"plasma_frequency_eV": 5.46, "rms_fermi_velocity_1e5_m_per_s": 5.96, "resistivity_times_mean_free_path_1e-16_ohm_m2": 12.8, "lowest_plasma_frequency_eV": 4.91, "highest_plasma_frequency_eV": 5.94, "resistivity_times_mean_free_path_along_best_axis_1e-16_ohm_m2": 11.5, "resistivity_times_mean_free_path_along_worst_axis_1e-16_ohm_m2": 13.7, "spin_polarisation_of_current_percent": 82}, "structure": {"cell": {"a": 9.33, "b": 2.54, "c": 6.025, "beta": 105.44}, "sites": [["Co", "4i", 0.026, 0, 0.2918], ["Co", "4i", 0.3663, 0, 0.9734], ["Zn", "4i", 0.309, 0, 0.3594]], "relaxed_in": "r²SCAN", "starting_structure": "a calculated one from the Alexandria database"}, "ground_state": {"method": "r²SCAN", "program": "dft", "energy_above_hull_meV_per_atom": 83, "magnetic_order": "ferromagnetic"}, "notes_on_the_results": {"notes": ["The plasma frequency is 5.94 eV along [10−1], 5.47 at 24° from [101] and 4.91 along b, with a root mean square of 5.46.", "The resistivity times λ is 11.5 × 10⁻¹⁶ Ω m² at 3° from [10−1], 13.2 along b and 13.7 at 22° from [101], with a harmonic mean of 12.8.", "The mean plasma frequency is 5.20 eV for the majority spin and 1.65 eV for the minority spin, which add in squares. In these sums the two spins have 0.14 and 0.23 states per eV and atom, with root-mean-square velocities of 9.24 and 2.28 × 10⁵ m/s. With one relaxation time, the current's spin polarisation is 82%, in favour of the majority spin.", "The remaining notes are on the crystal's structure and ground state.", "Another structure of this formula, one from Alexandria in space group I4/mmm, lies 33 meV per atom below the crystal."]}, "run_times": {"this_property": ["r²SCAN single point with band energies, 8 runs (6 atoms, 1,440 k-points, spin-polarised): from 17 s (bands at 320 k-points) to 41 s (bands at 714 k-points) on 16 vCPUs (Intel Xeon), summing to 3.9 min.", "BoltzTraP2, band interpolation and Boltzmann transport, 3 runs (6 atoms, 11 bands): from 21 s (300 irreducible k-points) to 36 s (2,143 irreducible k-points) on 4 vCPUs (AMD EPYC), summing to 86 s.", "Together these used 68 vCPU-minutes."]}}